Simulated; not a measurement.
{"material": "amorphous Nb₀.₉Nd₀.₁O₂.₄ on 4H-SiC", "family": "amorphous insulators on GaN and silicon carbide", "design": {"channel": "4H-SiC", "host": "Nb", "guest": "Nd", "share": 0.1, "nitrogen": 0}, "what": "one periodic stack of amorphous Nb₀.₉Nd₀.₁O₂.₄ and 4H-SiC(0001), with two interfaces", "formula": "Nb25Nd3C120H24O79Si120", "method": "Quenched from the melt with the learned potential PET-MAD, and partly relaxed in r²SCAN (our DFT code) with the channel's inner planes held. The barriers use this stack's line-up, HSE06 edges for the channel, and dielectric-dependent PBE0 edges for the vibrating glass. The channel is two mirrored halves, whose backs are capped with hydrogen and face each other across a gap.", "check_against_measurements": {"summary": "Barriers for holes were compared with 18 photoemission values from three groups, mostly of simple oxides on GaN. A change of insulator within one group's values was 0.63 eV off, against 1.03 eV for predicting no change, but among the metal oxides alone it was hardly better than predicting no change. Barriers for electrons failed the same check (1.6 eV off, no better than no change), and oxynitrides, the interface's own dipole and the other properties are unchecked.", "properties": {"barrier for holes": {"bar": "missed, with an error in a change of 0.63 eV, where 0.5 was allowed and predicting no change gives 1.03", "least_change_taken_as_resolved": "0.65 eV"}}, "failed": {"barrier for electrons": "an error in a change of 1.63 eV, against a bar of 0.50 and 1.60 for predicting no change"}}, "known_limit": "Against 12 measured cases on GaN and SiC, ten of this method's conduction edges were within about 0.8 eV, as often high as low. MgO's was about 3 eV too low, and that of an oxide of Al and Ti 1.5 eV too high. So a change in the barrier for electrons between insulators was no better than predicting none. Where our DFT code holds a lanthanide's 4f shell in the core, it uses pslibrary's PAW files with an added f projector. That projector was set by agreement with VASP, so a repeat in VASP isn't wholly independent.", "caveats": ["The learned potential treated Nd as La. DFT has Nd with its 4f shell in the core, so the edges leave out any 4f levels.", "By our own rule, a cell is partly crystallised if its cations' strongest Bragg peak is over half a perfect crystal's. Glassy ones have 0.15 to 0.4 of it, and some lie between.", "The hybrid's gaps of these glasses can miss those of real films by about 2 eV either way. Silica's is 9.9 eV against a measured 8.9 (Afanas'ev and Stesmans, 2000), and MgO's barriers on GaN are 2.3 eV for holes and 0.1 for electrons, against a measured 1.2 and 2.8 (Supardan and colleagues, 2019)."], "quench_ps": 13.8, "partly_crystallised": false, "strongest_bragg_peak_of_the_cations": 0.26, "barriers_ev": {"electrons": -0.567, "holes": 2.815}, "r2scan_gap_at_one_k_point_ev": 0.367, "largest_force_left_ev_angstrom": 0.163, "structure_from_learned_potential": {"lattice_angstrom": [[9.228, 5.328, 0.0], [-9.228, 5.328, 0.0], [0.0, 0.0, 54.327]], "sites_fractional": [["Si", 0.9917, 0.5017, 0.5078], ["Si", 0.171, 0.8346, 0.5037], ["Si", 0.0022, 0.0037, 0.5041], ["Si", 0.167, 0.3339, 0.5049], ["Si", 0.341, 0.666, 0.5072], ["Si", 0.3309, 0.167, 0.5049], ["Si", 0.4977, 0.4987, 0.5035], ["Si", 0.6674, 0.8319, 0.5033], ["Si", 0.5013, 0.0001, 0.5043], ["Si", 0.6656, 0.3391, 0.5045], ["Si", 0.8369, 0.6742, 0.5029], ["Si", 0.8319, 0.1639, 0.506], ["C", 0.168, 0.6641, 0.4954], ["C", 0.3358, 0.0018, 0.4932], ["C", 0.1666, 0.1684, 0.4925], ["C", 0.3316, 0.4999, 0.4928], ["C", 0.5001, 0.8339, 0.4929], ["C", 0.4975, 0.3317, 0.4926], ["C", 0.6666, 0.6661, 0.4921], ["C", 0.8346, 0.0009, 0.4928], ["C", 0.6678, 0.1698, 0.4939], ["C", 0.8323, 0.5036, 0.4927], ["C", 0.0054, 0.8385, 0.4921], ["C", 0.9974, 0.335, 0.4952], ["Si", 0.1669, 0.6653, 0.4593], ["Si", 0.3339, 0.0004, 0.4582], ["Si", 0.1668, 0.1671, 0.4581], ["Si", 0.3326, 0.5002, 0.4583], ["Si", 0.4993, 0.833, 0.4583], ["Si", 0.4994, 0.3328, 0.4581], ["Si", 0.6665, 0.6663, 0.4577], ["Si", 0.8337, 0.0006, 0.4581], ["Si", 0.6671, 0.1672, 0.4585], ["Si", 0.8333, 0.5004, 0.4582], ["Si", 0.0011, 0.8345, 0.4577], ["Si", 0.9993, 0.3339, 0.4592], ["C", 0.1667, 0.5, 0.4466], ["C", 0.3333, 0.8333, 0.4466], ["C", 0.1667, 1.0, 0.4466], ["C", 0.3333, 0.3333, 0.4466], ["C", 0.5, 0.6667, 0.4466], ["C", 0.5, 0.1667, 0.4466], ["C", 0.6667, 0.5, 0.4466], ["C", 0.8333, 0.8333, 0.4466], ["C", 0.6667, 1.0, 0.4466], ["C", 0.8333, 0.3333, 0.4466], ["C", 0.0, 0.6667, 0.4466], ["C", 0.0, 0.1667, 0.4466], ["Si", 0.1667, 0.5, 0.4117], ["Si", 0.3333, 0.8333, 0.4117], ["Si", 0.1667, 1.0, 0.4117], ["Si", 0.3333, 0.3333, 0.4117], ["Si", 0.5, 0.6667, 0.4117], ["Si", 0.5, 0.1667, 0.4117], ["Si", 0.6667, 0.5, 0.4117], ["Si", 0.8333, 0.8333, 0.4117], ["Si", 0.6667, 1.0, 0.4117], ["Si", 0.8333, 0.3333, 0.4117], ["Si", 0.0, 0.6667, 0.4117], ["Si", 0.0, 0.1667, 0.4117], ["C", 0.1667, 0.6667, 0.4001], ["C", 0.3333, 0.0, 0.4001], ["C", 0.1667, 0.1667, 0.4001], ["C", 0.3333, 0.5, 0.4001], ["C", 0.5, 0.8333, 0.4001], ["C", 0.5, 0.3333, 0.4001], ["C", 0.6667, 0.6667, 0.4001], ["C", 0.8333, 0.0, 0.4001], ["C", 0.6667, 0.1667, 0.4001], ["C", 0.8333, 0.5, 0.4001], ["C", 0.0, 0.8333, 0.4001], ["C", 0.0, 0.3333, 0.4001], ["Si", 0.1667, 0.6667, 0.3654], ["Si", 0.3333, 0.0, 0.3654], ["Si", 0.1667, 0.1667, 0.3654], ["Si", 0.3333, 0.5, 0.3654], ["Si", 0.5, 0.8333, 0.3654], ["Si", 0.5, 0.3333, 0.3654], ["Si", 0.6667, 0.6667, 0.3654], ["Si", 0.8333, 0.0, 0.3654], ["Si", 0.6667, 0.1667, 0.3654], ["Si", 0.8333, 0.5, 0.3654], ["Si", 0.0, 0.8333, 0.3654], ["Si", 0.0, 0.3333, 0.3654], ["C", 1.0, 0.5, 0.3539], ["C", 0.1667, 0.8333, 0.3539], ["C", 0.0, 0.0, 0.3539], ["C", 0.1667, 0.3333, 0.3539], ["C", 0.3333, 0.6667, 0.3539], ["C", 0.3333, 0.1667, 0.3539], ["C", 0.5, 0.5, 0.3539], ["C", 0.6667, 0.8333, 0.3539], ["C", 0.5, 1.0, 0.3539], ["C", 0.6667, 0.3333, 0.3539], ["C", 0.8333, 0.6667, 0.3539], ["C", 0.8333, 0.1667, 0.3539], ["Si", 1.0, 0.5, 0.319], ["Si", 0.1667, 0.8333, 0.319], ["Si", 0.0, 0.0, 0.319], ["Si", 0.1667, 0.3333, 0.319], ["Si", 0.3333, 0.6667, 0.319], ["Si", 0.3333, 0.1667, 0.319], ["Si", 0.5, 0.5, 0.319], ["Si", 0.6667, 0.8333, 0.319], ["Si", 0.5, 1.0, 0.319], ["Si", 0.6667, 0.3333, 0.319], ["Si", 0.8333, 0.6667, 0.319], ["Si", 0.8333, 0.1667, 0.319], ["C", 0.1667, 0.6667, 0.3074], ["C", 0.3333, 0.0, 0.3074], ["C", 0.1667, 0.1667, 0.3074], ["C", 0.3333, 0.5, 0.3074], ["C", 0.5, 0.8333, 0.3074], ["C", 0.5, 0.3333, 0.3074], ["C", 0.6667, 0.6667, 0.3074], ["C", 0.8333, 0.0, 0.3074], ["C", 0.6667, 0.1667, 0.3074], ["C", 0.8333, 0.5, 0.3074], ["C", 0.0, 0.8333, 0.3074], ["C", 0.0, 0.3333, 0.3074], ["H", 0.1667, 0.6667, 0.2877], ["H", 0.3333, 0.0, 0.2877], ["H", 0.1667, 0.1667, 0.2877], ["H", 0.3333, 0.5, 0.2877], ["H", 0.5, 0.8333, 0.2877], ["H", 0.5, 0.3333, 0.2877], ["H", 0.6667, 0.6667, 0.2877], ["H", 0.8333, 0.0, 0.2877], ["H", 0.6667, 0.1667, 0.2877], ["H", 0.8333, 0.5, 0.2877], ["H", 0.0, 0.8333, 0.2877], ["H", 0.0, 0.3333, 0.2877], ["Si", 0.0017, 0.5045, 0.9994], ["Si", 0.1662, 0.8398, 0.9998], ["Si", 0.9966, 0.0017, 0.0], ["Si", 0.1676, 0.3409, 0.0001], ["Si", 0.3346, 0.6698, 0.0011], ["Si", 0.3313, 0.1698, 0.9996], ["Si", 0.4979, 0.5011, 0.0012], ["Si", 0.6675, 0.8372, 0.0032], ["Si", 0.5001, 0.0003, 0.9992], ["Si", 0.6632, 0.3353, 0.9996], ["Si", 0.8297, 0.6721, 0.9995], ["Si", 0.8319, 0.1729, 0.9985], ["C", 0.1668, 0.6721, 0.0111], ["C", 0.3341, 0.0039, 0.0108], ["C", 0.1649, 0.17, 0.0109], ["C", 0.3336, 0.5037, 0.0125], ["C", 0.4989, 0.836, 0.0123], ["C", 0.4969, 0.3339, 0.0118], ["C", 0.6642, 0.6669, 0.0125], ["C", 0.8349, 0.0069, 0.012], ["C", 0.664, 0.1681, 0.0111], ["C", 0.8334, 0.5042, 0.0103], ["C", 0.9988, 0.8358, 0.0116], ["C", 0.0001, 0.338, 0.0113], ["Si", 0.1663, 0.6675, 0.0462], ["Si", 0.3338, 0.001, 0.046], ["Si", 0.1662, 0.1673, 0.046], ["Si", 0.3334, 0.5005, 0.0468], ["Si", 0.4995, 0.834, 0.0467], ["Si", 0.4992, 0.3328, 0.0464], ["Si", 0.6663, 0.6661, 0.0468], ["Si", 0.8344, 0.0022, 0.0465], ["Si", 0.6661, 0.1667, 0.0459], ["Si", 0.8336, 0.5007, 0.0457], ["Si", 0.9998, 0.8335, 0.0463], ["Si", 0.9997, 0.334, 0.046], ["C", 0.1667, 0.5, 0.0578], ["C", 0.3333, 0.8333, 0.0578], ["C", 0.1667, 1.0, 0.0578], ["C", 0.3333, 0.3333, 0.0578], ["C", 0.5, 0.6667, 0.0578], ["C", 0.5, 0.1667, 0.0578], ["C", 0.6667, 0.5, 0.0578], ["C", 0.8333, 0.8333, 0.0578], ["C", 0.6667, 1.0, 0.0578], ["C", 0.8333, 0.3333, 0.0578], ["C", 0.0, 0.6667, 0.0578], ["C", 0.0, 0.1667, 0.0578], ["Si", 0.1667, 0.5, 0.0927], ["Si", 0.3333, 0.8333, 0.0927], ["Si", 0.1667, 1.0, 0.0927], ["Si", 0.3333, 0.3333, 0.0927], ["Si", 0.5, 0.6667, 0.0927], ["Si", 0.5, 0.1667, 0.0927], ["Si", 0.6667, 0.5, 0.0927], ["Si", 0.8333, 0.8333, 0.0927], ["Si", 0.6667, 1.0, 0.0927], ["Si", 0.8333, 0.3333, 0.0927], ["Si", 0.0, 0.6667, 0.0927], ["Si", 0.0, 0.1667, 0.0927], ["C", 0.1667, 0.6667, 0.1043], ["C", 0.3333, 0.0, 0.1043], ["C", 0.1667, 0.1667, 0.1043], ["C", 0.3333, 0.5, 0.1043], ["C", 0.5, 0.8333, 0.1043], ["C", 0.5, 0.3333, 0.1043], ["C", 0.6667, 0.6667, 0.1043], ["C", 0.8333, 0.0, 0.1043], ["C", 0.6667, 0.1667, 0.1043], ["C", 0.8333, 0.5, 0.1043], ["C", 0.0, 0.8333, 0.1043], ["C", 0.0, 0.3333, 0.1043], ["Si", 0.1667, 0.6667, 0.139], ["Si", 0.3333, 0.0, 0.139], ["Si", 0.1667, 0.1667, 0.139], ["Si", 0.3333, 0.5, 0.139], ["Si", 0.5, 0.8333, 0.139], ["Si", 0.5, 0.3333, 0.139], ["Si", 0.6667, 0.6667, 0.139], ["Si", 0.8333, 0.0, 0.139], ["Si", 0.6667, 0.1667, 0.139], ["Si", 0.8333, 0.5, 0.139], ["Si", 0.0, 0.8333, 0.139], ["Si", 0.0, 0.3333, 0.139], ["C", 1.0, 0.5, 0.1505], ["C", 0.1667, 0.8333, 0.1505], ["C", 0.0, 0.0, 0.1505], ["C", 0.1667, 0.3333, 0.1505], ["C", 0.3333, 0.6667, 0.1505], ["C", 0.3333, 0.1667, 0.1505], ["C", 0.5, 0.5, 0.1505], ["C", 0.6667, 0.8333, 0.1505], ["C", 0.5, 1.0, 0.1505], ["C", 0.6667, 0.3333, 0.1505], ["C", 0.8333, 0.6667, 0.1505], ["C", 0.8333, 0.1667, 0.1505], ["Si", 1.0, 0.5, 0.1854], ["Si", 0.1667, 0.8333, 0.1854], ["Si", 0.0, 0.0, 0.1854], ["Si", 0.1667, 0.3333, 0.1854], ["Si", 0.3333, 0.6667, 0.1854], ["Si", 0.3333, 0.1667, 0.1854], ["Si", 0.5, 0.5, 0.1854], ["Si", 0.6667, 0.8333, 0.1854], ["Si", 0.5, 1.0, 0.1854], ["Si", 0.6667, 0.3333, 0.1854], ["Si", 0.8333, 0.6667, 0.1854], ["Si", 0.8333, 0.1667, 0.1854], ["C", 0.1667, 0.6667, 0.197], ["C", 0.3333, 0.0, 0.197], ["C", 0.1667, 0.1667, 0.197], ["C", 0.3333, 0.5, 0.197], ["C", 0.5, 0.8333, 0.197], ["C", 0.5, 0.3333, 0.197], ["C", 0.6667, 0.6667, 0.197], ["C", 0.8333, 0.0, 0.197], ["C", 0.6667, 0.1667, 0.197], ["C", 0.8333, 0.5, 0.197], ["C", 0.0, 0.8333, 0.197], ["C", 0.0, 0.3333, 0.197], ["H", 0.1667, 0.6667, 0.2167], ["H", 0.3333, 0.0, 0.2167], ["H", 0.1667, 0.1667, 0.2167], ["H", 0.3333, 0.5, 0.2167], ["H", 0.5, 0.8333, 0.2167], ["H", 0.5, 0.3333, 0.2167], ["H", 0.6667, 0.6667, 0.2167], ["H", 0.8333, 0.0, 0.2167], ["H", 0.6667, 0.1667, 0.2167], ["H", 0.8333, 0.5, 0.2167], ["H", 0.0, 0.8333, 0.2167], ["H", 0.0, 0.3333, 0.2167], ["O", 0.969, 0.8522, 0.9295], ["Nb", 0.8015, 0.5191, 0.5593], ["O", 0.6684, 0.0016, 0.7502], ["Nd", 0.7724, 0.3124, 0.9397], ["O", 0.6241, 0.7631, 0.8301], ["O", 0.2754, 0.0452, 0.8099], ["O", 0.3365, 0.3093, 0.8299], ["Nb", 0.9889, 0.1364, 0.8609], ["O", 0.0982, 0.0451, 0.8512], ["O", 0.6765, 0.8412, 0.9737], ["O", 0.273, 0.4746, 0.8015], ["O", 0.4258, 0.5544, 0.6347], ["O", 0.9548, 0.5046, 0.537], ["O", 0.8385, 0.0133, 0.932], ["Nb", 0.653, 0.9874, 0.5557], ["O", 0.5745, 0.7885, 0.9337], ["O", 0.3882, 0.5446, 0.5841], ["O", 0.1614, 0.1842, 0.9357], ["Nb", 0.6251, 0.7166, 0.8642], ["O", 0.8106, 0.8163, 0.8774], ["O", 0.1895, 0.3695, 0.9703], ["O", 0.0639, 0.0949, 0.8932], ["O", 0.0237, 0.3572, 0.9293], ["Nb", 0.4819, 0.8126, 0.8196], ["O", 0.1675, 0.3182, 0.5349], ["O", 0.3815, 0.8018, 0.728], ["Nb", 0.5445, 0.3492, 0.887], ["O", 0.022, 0.5128, 0.9688], ["O", 0.6659, 0.5848, 0.5678], ["O", 0.4853, 0.4841, 0.9708], ["O", 0.859, 0.7027, 0.5328], ["O", 0.3086, 0.4546, 0.6882], ["O", 0.5085, 0.0015, 0.5353], ["O", 0.2441, 0.0084, 0.9162], ["O", 0.5428, 0.5934, 0.7747], ["O", 0.6102, 0.8263, 0.5758], ["O", 0.3032, 0.5237, 0.741], ["O", 0.4925, 0.9793, 0.969], ["Nb", 0.2721, 0.3888, 0.6098], ["O", 0.3487, 0.2915, 0.5764], ["O", 0.6546, 0.3393, 0.9701], ["O", 0.3091, 0.2691, 0.6245], ["O", 0.331, 0.6671, 0.9708], ["Nb", 0.1804, 0.534, 0.9466], ["O", 0.8927, 0.1854, 0.8892], ["O", 0.5527, 0.8205, 0.8771], ["O", 0.1494, 0.4153, 0.6346], ["Nb", 0.4862, 0.9157, 0.7545], ["Nb", 0.291, 0.4605, 0.8363], ["O", 0.3152, 0.1689, 0.9686], ["Nd", 0.6301, 0.0715, 0.8736], ["Nb", 0.3828, 0.6387, 0.7091], ["O", 0.1084, 0.3349, 0.8502], ["Nb", 0.1482, 0.9896, 0.9462], ["O", 0.8167, 0.0575, 0.8465], ["O", 0.4392, 0.527, 0.8609], ["O", 0.3316, 0.695, 0.6764], ["O", 0.374, 0.6668, 0.5366], ["Nb", 0.8612, 0.6876, 0.9015], ["O", 0.9909, 0.9864, 0.9697], ["O", 0.3223, 0.9962, 0.8605], ["Nb", 0.9901, 0.17, 0.9187], ["O", 0.4731, 0.3537, 0.9208], ["O", 0.665, 0.827, 0.5331], ["O", 0.6623, 0.3554, 0.5347], ["O", 0.7322, 0.3812, 0.5818], ["O", 0.4413, 0.8095, 0.786], ["O", 0.4353, 0.0643, 0.7611], ["O", 0.1023, 0.2618, 0.5864], ["O", 0.1708, 0.8655, 0.9691], ["O", 0.6461, 0.27, 0.8999], ["Nb", 0.2955, 0.5301, 0.6581], ["O", 0.1268, 0.0047, 0.5752], ["O", 0.4927, 0.4999, 0.533], ["O", 0.5293, 0.2568, 0.8082], ["O", 0.2572, 0.7093, 0.9293], ["O", 0.5325, 0.0043, 0.9166], ["Nb", 0.3915, 0.1625, 0.7847], ["O", 0.312, 0.4833, 0.9303], ["Nb", 0.1809, 0.9975, 0.8807], ["O", 0.0116, 0.0061, 0.5348], ["O", 0.174, 0.8433, 0.5346], ["O", 0.329, 0.2788, 0.7695], ["O", 0.8831, 0.5448, 0.9136], ["O", 0.8141, 0.1347, 0.5362], ["O", 0.0506, 0.802, 0.8848], ["Nb", 0.7748, 0.8131, 0.9472], ["O", 0.5226, 0.9823, 0.8325], ["O", 0.6257, 0.084, 0.5801], ["O", 0.963, 0.693, 0.5754], ["O", 0.8158, 0.6924, 0.97], ["O", 0.3209, 0.1611, 0.5348], ["Nb", 0.3581, 0.3587, 0.9463], ["O", 0.3496, 0.2282, 0.8756], ["O", 0.3233, 0.6634, 0.8359], ["O", 0.5625, 0.6988, 0.7096], ["Nb", 0.1733, 0.2, 0.561], ["Nd", 0.5002, 0.1992, 0.5664], ["Nb", 0.3931, 0.174, 0.8386], ["O", 0.8293, 0.1881, 0.9693], ["Nb", 0.5178, 0.6365, 0.5593], ["O", 0.7101, 0.6644, 0.9241], ["O", 0.6779, 0.5488, 0.8799], ["Nb", 0.4588, 0.8622, 0.9392], ["O", 0.5756, 0.2619, 0.8551], ["Nb", 0.3625, 0.4764, 0.7701], ["Nb", 0.0338, 0.8485, 0.554]]}, "structure_after_r2scan": {"lattice_angstrom": [[9.228, 5.328, 0.0], [-9.228, 5.328, 0.0], [0.0, 0.0, 54.327]], "sites_fractional": [["Si", 0.9912, 0.4998, 0.5075], ["Si", 0.1704, 0.8329, 0.5034], ["Si", 0.0021, 0.0016, 0.5038], ["Si", 0.1665, 0.3322, 0.5045], ["Si", 0.3404, 0.6648, 0.507], ["Si", 0.3315, 0.166, 0.5042], ["Si", 0.4977, 0.4979, 0.5033], ["Si", 0.6671, 0.8311, 0.5032], ["Si", 0.5008, 0.9995, 0.5041], ["Si", 0.6653, 0.3379, 0.5041], ["Si", 0.8367, 0.6726, 0.5027], ["Si", 0.8313, 0.1623, 0.5058], ["C", 0.1675, 0.6627, 0.4952], ["C", 0.3352, 0.0003, 0.4929], ["C", 0.1664, 0.1669, 0.4923], ["C", 0.3313, 0.4987, 0.4927], ["C", 0.5, 0.8333, 0.4929], ["C", 0.4977, 0.3313, 0.4924], ["C", 0.6667, 0.6656, 0.4921], ["C", 0.8347, 0.9997, 0.4928], ["C", 0.6676, 0.1689, 0.4937], ["C", 0.8321, 0.5024, 0.4926], ["C", 0.005, 0.8369, 0.492], ["C", 0.9973, 0.3335, 0.4951], ["Si", 0.1668, 0.6649, 0.4592], ["Si", 0.3339, 0.0001, 0.4581], ["Si", 0.1666, 0.1667, 0.458], ["Si", 0.3325, 0.4999, 0.4583], ["Si", 0.4993, 0.8328, 0.4583], ["Si", 0.4994, 0.3328, 0.458], ["Si", 0.6665, 0.6662, 0.4578], ["Si", 0.8338, 0.0003, 0.4581], ["Si", 0.6671, 0.1671, 0.4585], ["Si", 0.8332, 0.5002, 0.4581], ["Si", 0.0011, 0.8343, 0.4577], ["Si", 0.9991, 0.3336, 0.4591], ["C", 0.1667, 0.5, 0.4466], ["C", 0.3333, 0.8333, 0.4466], ["C", 0.1667, 1.0, 0.4466], ["C", 0.3333, 0.3333, 0.4466], ["C", 0.5, 0.6667, 0.4466], ["C", 0.5, 0.1667, 0.4466], ["C", 0.6667, 0.5, 0.4466], ["C", 0.8333, 0.8333, 0.4466], ["C", 0.6667, 1.0, 0.4466], ["C", 0.8333, 0.3333, 0.4466], ["C", 0.0, 0.6667, 0.4466], ["C", 0.0, 0.1667, 0.4466], ["Si", 0.1667, 0.5, 0.4117], ["Si", 0.3333, 0.8333, 0.4117], ["Si", 0.1667, 1.0, 0.4117], ["Si", 0.3333, 0.3333, 0.4117], ["Si", 0.5, 0.6667, 0.4117], ["Si", 0.5, 0.1667, 0.4117], ["Si", 0.6667, 0.5, 0.4117], ["Si", 0.8333, 0.8333, 0.4117], ["Si", 0.6667, 1.0, 0.4117], ["Si", 0.8333, 0.3333, 0.4117], ["Si", 0.0, 0.6667, 0.4117], ["Si", 0.0, 0.1667, 0.4117], ["C", 0.1667, 0.6667, 0.4001], ["C", 0.3333, 0.0, 0.4001], ["C", 0.1667, 0.1667, 0.4001], ["C", 0.3333, 0.5, 0.4001], ["C", 0.5, 0.8333, 0.4001], ["C", 0.5, 0.3333, 0.4001], ["C", 0.6667, 0.6667, 0.4001], ["C", 0.8333, 0.0, 0.4001], ["C", 0.6667, 0.1667, 0.4001], ["C", 0.8333, 0.5, 0.4001], ["C", 0.0, 0.8333, 0.4001], ["C", 0.0, 0.3333, 0.4001], ["Si", 0.1667, 0.6667, 0.3654], ["Si", 0.3333, 0.0, 0.3654], ["Si", 0.1667, 0.1667, 0.3654], ["Si", 0.3333, 0.5, 0.3654], ["Si", 0.5, 0.8333, 0.3654], ["Si", 0.5, 0.3333, 0.3654], ["Si", 0.6667, 0.6667, 0.3654], ["Si", 0.8333, 0.0, 0.3654], ["Si", 0.6667, 0.1667, 0.3654], ["Si", 0.8333, 0.5, 0.3654], ["Si", 0.0, 0.8333, 0.3654], ["Si", 0.0, 0.3333, 0.3654], ["C", 1.0, 0.5, 0.3539], ["C", 0.1667, 0.8333, 0.3539], ["C", 0.0, 0.0, 0.3539], ["C", 0.1667, 0.3333, 0.3539], ["C", 0.3333, 0.6667, 0.3539], ["C", 0.3333, 0.1667, 0.3539], ["C", 0.5, 0.5, 0.3539], ["C", 0.6667, 0.8333, 0.3539], ["C", 0.5, 1.0, 0.3539], ["C", 0.6667, 0.3333, 0.3539], ["C", 0.8333, 0.6667, 0.3539], ["C", 0.8333, 0.1667, 0.3539], ["Si", 1.0, 0.5, 0.319], ["Si", 0.1667, 0.8333, 0.319], ["Si", 0.0, 0.0, 0.319], ["Si", 0.1667, 0.3333, 0.319], ["Si", 0.3333, 0.6667, 0.319], ["Si", 0.3333, 0.1667, 0.319], ["Si", 0.5, 0.5, 0.319], ["Si", 0.6667, 0.8333, 0.319], ["Si", 0.5, 1.0, 0.319], ["Si", 0.6667, 0.3333, 0.319], ["Si", 0.8333, 0.6667, 0.319], ["Si", 0.8333, 0.1667, 0.319], ["C", 0.1667, 0.6667, 0.3074], ["C", 0.3333, 0.0, 0.3074], ["C", 0.1667, 0.1667, 0.3074], ["C", 0.3333, 0.5, 0.3074], ["C", 0.5, 0.8333, 0.3074], ["C", 0.5, 0.3333, 0.3074], ["C", 0.6667, 0.6667, 0.3074], ["C", 0.8333, 0.0, 0.3074], ["C", 0.6667, 0.1667, 0.3074], ["C", 0.8333, 0.5, 0.3074], ["C", 0.0, 0.8333, 0.3074], ["C", 0.0, 0.3333, 0.3074], ["H", 0.1667, 0.6667, 0.2877], ["H", 0.3333, 0.0, 0.2877], ["H", 0.1667, 0.1667, 0.2877], ["H", 0.3333, 0.5, 0.2877], ["H", 0.5, 0.8333, 0.2877], ["H", 0.5, 0.3333, 0.2877], ["H", 0.6667, 0.6667, 0.2877], ["H", 0.8333, 0.0, 0.2877], ["H", 0.6667, 0.1667, 0.2877], ["H", 0.8333, 0.5, 0.2877], ["H", 0.0, 0.8333, 0.2877], ["H", 0.0, 0.3333, 0.2877], ["Si", 0.0009, 0.5002, 0.9995], ["Si", 0.1662, 0.8359, 0.0001], ["Si", 0.9957, 0.9978, 0.0], ["Si", 0.1677, 0.3371, 0.0004], ["Si", 0.3347, 0.6665, 0.0009], ["Si", 0.3312, 0.1663, 0.9999], ["Si", 0.4979, 0.4982, 0.0012], ["Si", 0.6674, 0.8345, 0.003], ["Si", 0.5001, 0.9967, 0.9985], ["Si", 0.6625, 0.3321, 0.9996], ["Si", 0.8297, 0.6685, 0.9999], ["Si", 0.8321, 0.1686, 0.9987], ["C", 0.1666, 0.6685, 0.0108], ["C", 0.3346, 0.0009, 0.0106], ["C", 0.1643, 0.1666, 0.0108], ["C", 0.3336, 0.5009, 0.0124], ["C", 0.4988, 0.8333, 0.012], ["C", 0.4967, 0.3314, 0.0118], ["C", 0.6641, 0.6644, 0.0124], ["C", 0.8344, 0.0034, 0.012], ["C", 0.6638, 0.165, 0.0108], ["C", 0.8333, 0.5011, 0.0102], ["C", 0.9989, 0.8329, 0.0115], ["C", 0.0, 0.3346, 0.0113], ["Si", 0.1662, 0.6668, 0.0462], ["Si", 0.3342, 0.0006, 0.046], ["Si", 0.1659, 0.1665, 0.0461], ["Si", 0.3335, 0.5002, 0.0468], ["Si", 0.4995, 0.8336, 0.0466], ["Si", 0.4991, 0.3323, 0.0464], ["Si", 0.6661, 0.6656, 0.0468], ["Si", 0.8342, 0.0015, 0.0465], ["Si", 0.6657, 0.1658, 0.0458], ["Si", 0.8337, 0.5002, 0.0458], ["Si", 0.9997, 0.833, 0.0463], ["Si", 0.9997, 0.3333, 0.0461], ["C", 0.1667, 0.5, 0.0578], ["C", 0.3333, 0.8333, 0.0578], ["C", 0.1667, 1.0, 0.0578], ["C", 0.3333, 0.3333, 0.0578], ["C", 0.5, 0.6667, 0.0578], ["C", 0.5, 0.1667, 0.0578], ["C", 0.6667, 0.5, 0.0578], ["C", 0.8333, 0.8333, 0.0578], ["C", 0.6667, 1.0, 0.0578], ["C", 0.8333, 0.3333, 0.0578], ["C", 0.0, 0.6667, 0.0578], ["C", 0.0, 0.1667, 0.0578], ["Si", 0.1667, 0.5, 0.0927], ["Si", 0.3333, 0.8333, 0.0927], ["Si", 0.1667, 1.0, 0.0927], ["Si", 0.3333, 0.3333, 0.0927], ["Si", 0.5, 0.6667, 0.0927], ["Si", 0.5, 0.1667, 0.0927], ["Si", 0.6667, 0.5, 0.0927], ["Si", 0.8333, 0.8333, 0.0927], ["Si", 0.6667, 1.0, 0.0927], ["Si", 0.8333, 0.3333, 0.0927], ["Si", 0.0, 0.6667, 0.0927], ["Si", 0.0, 0.1667, 0.0927], ["C", 0.1667, 0.6667, 0.1043], ["C", 0.3333, 0.0, 0.1043], ["C", 0.1667, 0.1667, 0.1043], ["C", 0.3333, 0.5, 0.1043], ["C", 0.5, 0.8333, 0.1043], ["C", 0.5, 0.3333, 0.1043], ["C", 0.6667, 0.6667, 0.1043], ["C", 0.8333, 0.0, 0.1043], ["C", 0.6667, 0.1667, 0.1043], ["C", 0.8333, 0.5, 0.1043], ["C", 0.0, 0.8333, 0.1043], ["C", 0.0, 0.3333, 0.1043], ["Si", 0.1667, 0.6667, 0.139], ["Si", 0.3333, 0.0, 0.139], ["Si", 0.1667, 0.1667, 0.139], ["Si", 0.3333, 0.5, 0.139], ["Si", 0.5, 0.8333, 0.139], ["Si", 0.5, 0.3333, 0.139], ["Si", 0.6667, 0.6667, 0.139], ["Si", 0.8333, 0.0, 0.139], ["Si", 0.6667, 0.1667, 0.139], ["Si", 0.8333, 0.5, 0.139], ["Si", 0.0, 0.8333, 0.139], ["Si", 0.0, 0.3333, 0.139], ["C", 1.0, 0.5, 0.1505], ["C", 0.1667, 0.8333, 0.1505], ["C", 0.0, 0.0, 0.1505], ["C", 0.1667, 0.3333, 0.1505], ["C", 0.3333, 0.6667, 0.1505], ["C", 0.3333, 0.1667, 0.1505], ["C", 0.5, 0.5, 0.1505], ["C", 0.6667, 0.8333, 0.1505], ["C", 0.5, 1.0, 0.1505], ["C", 0.6667, 0.3333, 0.1505], ["C", 0.8333, 0.6667, 0.1505], ["C", 0.8333, 0.1667, 0.1505], ["Si", 1.0, 0.5, 0.1854], ["Si", 0.1667, 0.8333, 0.1854], ["Si", 0.0, 0.0, 0.1854], ["Si", 0.1667, 0.3333, 0.1854], ["Si", 0.3333, 0.6667, 0.1854], ["Si", 0.3333, 0.1667, 0.1854], ["Si", 0.5, 0.5, 0.1854], ["Si", 0.6667, 0.8333, 0.1854], ["Si", 0.5, 1.0, 0.1854], ["Si", 0.6667, 0.3333, 0.1854], ["Si", 0.8333, 0.6667, 0.1854], ["Si", 0.8333, 0.1667, 0.1854], ["C", 0.1667, 0.6667, 0.197], ["C", 0.3333, 0.0, 0.197], ["C", 0.1667, 0.1667, 0.197], ["C", 0.3333, 0.5, 0.197], ["C", 0.5, 0.8333, 0.197], ["C", 0.5, 0.3333, 0.197], ["C", 0.6667, 0.6667, 0.197], ["C", 0.8333, 0.0, 0.197], ["C", 0.6667, 0.1667, 0.197], ["C", 0.8333, 0.5, 0.197], ["C", 0.0, 0.8333, 0.197], ["C", 0.0, 0.3333, 0.197], ["H", 0.1667, 0.6667, 0.2167], ["H", 0.3333, 0.0, 0.2167], ["H", 0.1667, 0.1667, 0.2167], ["H", 0.3333, 0.5, 0.2167], ["H", 0.5, 0.8333, 0.2167], ["H", 0.5, 0.3333, 0.2167], ["H", 0.6667, 0.6667, 0.2167], ["H", 0.8333, 0.0, 0.2167], ["H", 0.6667, 0.1667, 0.2167], ["H", 0.8333, 0.5, 0.2167], ["H", 0.0, 0.8333, 0.2167], ["H", 0.0, 0.3333, 0.2167], ["O", 0.9703, 0.8419, 0.9301], ["Nb", 0.8018, 0.5161, 0.5591], ["O", 0.7027, 0.9532, 0.7485], ["Nd", 0.7866, 0.3149, 0.9423], ["O", 0.6499, 0.7287, 0.8304], ["O", 0.3063, 0.0095, 0.8087], ["O", 0.3554, 0.2601, 0.8309], ["Nb", 0.9895, 0.1109, 0.8598], ["O", 0.0815, 0.0022, 0.852], ["O", 0.6757, 0.8357, 0.9734], ["O", 0.3076, 0.4291, 0.7999], ["O", 0.4494, 0.5222, 0.6343], ["O", 0.9532, 0.4995, 0.5367], ["O", 0.8407, 0.0029, 0.9304], ["Nb", 0.6514, 0.9859, 0.5555], ["O", 0.5729, 0.7784, 0.9335], ["O", 0.3933, 0.5391, 0.5844], ["O", 0.1625, 0.176, 0.9356], ["Nb", 0.6364, 0.679, 0.8641], ["O", 0.8175, 0.7887, 0.8783], ["O", 0.1899, 0.3621, 0.9703], ["O", 0.0778, 0.0908, 0.8924], ["O", 0.0227, 0.3449, 0.9284], ["Nb", 0.5089, 0.7923, 0.8251], ["O", 0.1658, 0.3141, 0.5346], ["O", 0.4107, 0.7486, 0.732], ["Nb", 0.5562, 0.3175, 0.8895], ["O", 0.018, 0.5005, 0.9686], ["O", 0.6705, 0.5886, 0.5667], ["O", 0.4863, 0.4806, 0.9706], ["O", 0.8616, 0.6993, 0.5326], ["O", 0.3307, 0.4128, 0.6874], ["O", 0.5069, 0.0023, 0.535], ["O", 0.2419, 0.9928, 0.9178], ["O", 0.5663, 0.5706, 0.7688], ["O", 0.6047, 0.8237, 0.5757], ["O", 0.312, 0.461, 0.7394], ["O", 0.4918, 0.9722, 0.968], ["Nb", 0.291, 0.3644, 0.6074], ["O", 0.3558, 0.2915, 0.5748], ["O", 0.6529, 0.335, 0.9702], ["O", 0.33, 0.2438, 0.6214], ["O", 0.3303, 0.6605, 0.9705], ["Nb", 0.1776, 0.5156, 0.9472], ["O", 0.8979, 0.1686, 0.8876], ["O", 0.5525, 0.7852, 0.8718], ["O", 0.1708, 0.3902, 0.6343], ["Nb", 0.525, 0.8708, 0.7564], ["Nb", 0.3105, 0.4199, 0.8344], ["O", 0.315, 0.1631, 0.9688], ["Nd", 0.6401, 0.0418, 0.8764], ["Nb", 0.4049, 0.5905, 0.7085], ["O", 0.1207, 0.2996, 0.8463], ["Nb", 0.1497, 0.9817, 0.947], ["O", 0.814, 0.0268, 0.8465], ["O", 0.4552, 0.4863, 0.8594], ["O", 0.36, 0.6573, 0.6778], ["O", 0.3733, 0.6648, 0.5364], ["Nb", 0.8699, 0.6741, 0.9041], ["O", 0.9888, 0.9799, 0.9695], ["O", 0.3072, 0.9581, 0.8591], ["Nb", 0.9955, 0.1606, 0.9179], ["O", 0.4784, 0.3364, 0.9217], ["O", 0.6653, 0.827, 0.5331], ["O", 0.6602, 0.3534, 0.5344], ["O", 0.7236, 0.3766, 0.5814], ["O", 0.4978, 0.7993, 0.7913], ["O", 0.4791, 0.0245, 0.762], ["O", 0.1095, 0.2461, 0.5861], ["O", 0.1709, 0.8565, 0.9693], ["O", 0.6566, 0.2405, 0.9041], ["Nb", 0.3176, 0.4932, 0.6572], ["O", 0.1375, 0.0007, 0.5743], ["O", 0.4921, 0.498, 0.5328], ["O", 0.564, 0.2192, 0.8093], ["O", 0.2502, 0.6854, 0.9289], ["O", 0.4972, 0.9582, 0.913], ["Nb", 0.4329, 0.1249, 0.7846], ["O", 0.3127, 0.4688, 0.9298], ["Nb", 0.1823, 0.9787, 0.8808], ["O", 0.0145, 0.003, 0.5347], ["O", 0.174, 0.8391, 0.5342], ["O", 0.3803, 0.2449, 0.7681], ["O", 0.888, 0.5301, 0.9168], ["O", 0.8119, 0.1326, 0.5359], ["O", 0.0581, 0.7835, 0.8876], ["Nb", 0.7764, 0.8058, 0.9479], ["O", 0.522, 0.9602, 0.8365], ["O", 0.6222, 0.0817, 0.5796], ["O", 0.9666, 0.6866, 0.5751], ["O", 0.8155, 0.6852, 0.97], ["O", 0.3239, 0.1601, 0.5342], ["Nb", 0.3637, 0.3498, 0.9466], ["O", 0.3645, 0.192, 0.8775], ["O", 0.3409, 0.6211, 0.8338], ["O", 0.5843, 0.6457, 0.7087], ["Nb", 0.1762, 0.1917, 0.5591], ["Nd", 0.5032, 0.1965, 0.5647], ["Nb", 0.4204, 0.1325, 0.8385], ["O", 0.8324, 0.179, 0.9693], ["Nb", 0.5176, 0.6353, 0.5589], ["O", 0.7122, 0.6572, 0.9244], ["O", 0.6873, 0.5184, 0.882], ["Nb", 0.4489, 0.8417, 0.9394], ["O", 0.5937, 0.2247, 0.8585], ["Nb", 0.3901, 0.4326, 0.7674], ["Nb", 0.0353, 0.8425, 0.554]]}, "definitions": "The barrier for holes is the channel's valence edge less the insulator's, and that for electrons is the insulator's conduction edge less the channel's. By our own rule, the glass's valence edge passes over one filled level for every 20 anions, which in oxides usually puts it 0.2 to 0.7 eV under the highest, and with nitrogen can put it further. Its conduction edge passes over up to as many empty levels that are spread over fewer than ten atoms.", "run_times": ["r²SCAN and HSE06 on the channel's crystal in our DFT code (8 atoms): 8 s on 16 vCPUs (Intel Xeon).", "melt, quench and vibrations of the glass with PET-MAD, 6 runs (102 atoms): 1,834 to 2,018 s each on 4 vCPUs (AMD EPYC).", "r²SCAN relaxation of the glass in our DFT code, 6 runs (102 atoms): 202 to 1,557 s each on 16 vCPUs (AMD EPYC, Intel Xeon).", "levels of the glass in our DFT code, once with HSE06 and twice with dielectric-dependent PBE0, 6 runs (102 atoms): 469 to 1,595 s each on 16 vCPUs (AMD EPYC, Intel Xeon).", "melt and quench of the insulator on the channel with PET-MAD, 10 runs (275 atoms): 1,355 to 1,868 s each on 16 vCPUs (AMD EPYC).", "r²SCAN relaxation of the stack in our DFT code, 10 runs (371 atoms): 282 to 1,020 s each on 16 vCPUs (AMD EPYC, Intel Xeon)."]}